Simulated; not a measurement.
{"formula": "Rb2PdBr5", "space_group": "P4/mmm", "property": "relaxed structure and formation energy", "method": {"name": "r²SCAN+rVV10", "program": "dft"}, "notes": ["The hull is built from a list of measured and predicted phases of these elements, in the same method. Most of those were relaxed by a learned potential and then loosely by DFT, which in a few left the potential's cell as it was.", "In our tests the cohesive energies of 22 transition metals missed by 0.4 eV per atom on average, and a compound carries its elements' errors in proportion.", "A label such as Br1 counts that element's sites, in the structure's order.", "The formation energy is relative to bcc Rb, fcc Pd (ferromagnetic in r²SCAN+rVV10, unlike the real metal; the moments lower that metal by about 10 meV per Pd atom) and solid Br₂.", "Our list of phases has no other structure of this formula, so none was compared.", "Without a U, r²SCAN+rVV10 can turn an insulating oxide or halide with moments into a metal.", "r²SCAN+rVV10 can give a metal moments that are too large, or that the real one lacks, and can choose the wrong order."], "caution": "Some of these results are doubtful; see the notes after them.", "structure": {"cell": {"a": 7.225, "c": 5.211}, "sites": [["Rb", "2e", 0, 0.5, 0.5], ["Pd", "1a", 0, 0, 0], ["Br", "1b", 0, 0, 0.5], ["Br", "4j", 0.2437, 0.2437, 0]], "relaxed_in": "r²SCAN+rVV10", "before_relaxation": {"source": "a calculated one, made by putting other elements into a structure from the Materials Project or the Crystallography Open Database and relaxing it with the learned potential PET-OMat", "space_group": "Cmcm", "cell": {"a": 10.652, "b": 10.533, "c": 10.642}, "sites": [["Rb", "8g", 0.2473, 0.2517, 0.25], ["Pd", "4a", 0, 0, 0], ["Br", "4c", 0, 0.0071, 0.25], ["Br", "8e", 0.2359, 0, 0], ["Br", "8f", 0, 0.2384, 0.5054]]}}, "values": {"formation_energy_eV_per_atom": -1.224, "energy_above_hull_meV_per_atom": 7, "cohesive_energy_eV_per_atom": 2.91, "band_gap_eV": 0.0, "states_at_fermi_level_per_eV_per_atom": 0.07, "unenhanced_sommerfeld_coefficient_mJ_per_K2_per_mol_of_atoms": 0.16, "density_g_per_cm3": 4.13, "volume_Å3_per_atom": 34.0, "magnetic_order": "antiferromagnetic", "kind_of_order_is_decided_in_this_method": false, "net_moment_μB_per_formula_unit": 0.0, "dimensions_of_bonding": 3, "is_polar": false, "nearest_neighbours_Å": {"Pd–Br": 2.49, "Rb–Br": 3.61}, "neighbours": {"Rb": "10 Br (2 at 3.61 and 8 at 3.65 Å)", "Pd": "6 Br (4 at 2.49 and 2 at 2.61 Å) [PdBr₆ octahedron]", "Br1": "2 Pd at 2.61 Å (180° apart) and 4 Rb at 3.61 Å", "Br2": "1 Pd at 2.49 Å and 4 Rb at 3.65 Å"}, "lowest_mixture_of_other_formulas": [{"formula": "Rb2PdBr6", "space_group": "Fm-3m", "share_of_atoms": 0.562, "formation_energy_eV_per_atom": -1.149, "structure_is_from": "the Materials Project"}, {"formula": "Rb2PdBr4", "space_group": "P4/mmm", "share_of_atoms": 0.438, "formation_energy_eV_per_atom": -1.334, "structure_is_by_analogy": true}], "energy_above_that_mixture_meV_per_atom": 7}, "notes_on_the_results": {"notes": ["DFT reaches this structure both by itself and after a learned potential has taken the relaxation's first steps. No distortion of lower symmetry was looked for, except any that an order of spins or orbitals brings, so the crystal may be unstable against one.", "The states at the Fermi level are averaged over about 0.1 eV. Its bands overlap so little that this average may be what gives it most of them, so they and the Sommerfeld coefficient are only rough.", "The crystal's relaxation began in space group Cmcm with 16 atoms in the primitive cell, and ended within 0.03 Å of the higher symmetry of space group P4/mmm.", "Through its 6 Br, Pd shares corners with 2 Pd (Pd–Br–Pd 180°). That count leaves out Rb.", "The magnetic order is undecided, since the lowest states are too close to rank with confidence.", "Any gap is under 0.05 eV, as the valence and conduction bands touch or nearly do. They are at most 0.04 eV apart."], "on_the_method": {"known_error": "On compounds with a large volume per atom in our tests, it missed measured formation enthalpies by 0.06 eV per atom and volumes by 1.7% on average. Its competing phases and elements may have used any of our builds. Put on one zero, their energies agreed within 0.13 meV per atom in nine of ten, but about one magnetic run in fifty ended in another state."}}, "run_times": {"relaxation_and_ground_state": ["The learned potential PET-MAD, first guess at the structure, which DFT may not use (16 atoms): 14 s on 4 vCPUs (Intel Xeon).", "r²SCAN+rVV10 single point, 9 runs: from 11 s (16 atoms, 3×3×3 k-mesh, spin-polarised) to 50 s (32 atoms, 16 k-points, spin-polarised, light settings) on 4 vCPUs, summing to 4.5 min.", "r²SCAN+rVV10 single point, 2 runs (32 atoms, 16 k-points, spin-polarised, light settings): 27 to 36 s each on 16 vCPUs (Intel Xeon).", "r²SCAN+rVV10 single point, 3 runs (spin-polarised): from 3 s (32 atoms, 16 k-points, light settings) to 3 s (16 atoms, 192 k-points) on one H100 GPU, summing to 10 s.", "r²SCAN+rVV10 relaxation, 2 runs (16 atoms, 72 k-points, spin-polarised, 6 steps): 5 s each on one H100 GPU.", "r²SCAN+rVV10 relaxation, 3 runs (16 atoms): from 22 s (32 k-points, 5 steps) to 52 s (32 k-points, 2 steps) on 4 vCPUs, summing to 1.9 min.", "r²SCAN+rVV10 relaxation, 3 runs: from 12 s (16 atoms, 192 k-points, 3 steps) to 2.1 min (32 atoms, 96 k-points, spin-polarised, 3 steps) on 16 vCPUs, summing to 3.7 min.", "r²SCAN+rVV10 single point with band energies, 3 runs (16 atoms, 192 k-points, spin-polarised): from 14 s (bands at 16 k-points) to 45 s (bands at 107 k-points) on 16 vCPUs, summing to 77 s.", "Together these used 2.1 vCPU-hours and 19 s of an H100."]}}